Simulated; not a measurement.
{"formula": "CaAgP", "space_group": "Pnma", "property": "spin–orbit splittings at the band edges", "method": {"name": "r²SCAN with spin–orbit coupling", "program": "dft", "known_error": "In our tests on 11 semiconductors with no atom heavier than tellurium, r²SCAN's split-off energies were typically 5% under the measured ones (in Carrier and Wei, arXiv:cond-mat/0403409), while its gaps are usually too narrow, and its spin splittings have had only one test against measurement (Sakano et al., arXiv:1205.3005)."}, "notes": ["The bands, and so the gap, were made self-consistent with spin–orbit coupling, with no atom moved.", "The crystal has an inversion, which with time reversal keeps every level twofold, so no band's spins are split.", "Coordinates of k are in the reciprocal axes of the conventional cell."], "structure": {"cell": {"a": 7.143, "b": 4.18, "c": 8.02}, "sites": [["Ca", "4c", 0.0313, 0.25, 0.1828], ["Ag", "4c", 0.141, 0.25, 0.5596], ["P", "4c", 0.2527, 0.25, 0.8759]], "relaxed_in": "r²SCAN", "starting_structure": "a calculated one from the Open Quantum Materials Database"}, "values": {"r²SCAN_gap_without_the_coupling_eV": 0.58, "r²SCAN_gap_with_the_coupling_eV": 0.57, "valence_top_at": "Γ", "conduction_bottom_at": "near k = (0, 0, 0.07)", "valence_spin_splitting_meV": 0, "valence_spin_splitting_coefficient_α_eV_Å": 0, "conduction_spin_splitting_meV": 0, "conduction_spin_splitting_coefficient_α_eV_Å": 0}, "ground_state": {"method": "r²SCAN", "program": "dft", "energy_above_hull_meV_per_atom": 12, "magnetic_order": "none"}, "notes_on_the_results": {"notes": ["Without the coupling, neither edge is a threefold level that lies clear of the other bands, so no split-off energy is given.", "The remaining notes are on the crystal's structure and ground state.", "The crystal lies 12 meV per atom above another structure of this formula, a measured one (COD 7209300) in space group P-62m.", "At its size, the gap in r²SCAN is typically 20 to 40% too narrow, by our tests, and can be under half the real one."]}, "run_times": {"this_property": ["r²SCAN+SOC single point with band energies (12 atoms, 60 k-points, with a search for the band edges over many further k-points): 12 s on 16 vCPUs (AMD EPYC)."]}}